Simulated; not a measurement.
{"formula": "GaN", "crystal": "GaN", "space_group": "P6_3mc", "property": "how much a point defect lowers the lattice thermal conductivity", "of": {"defect": "Sb on Ga's site", "site": "2b (0.3333, 0.6667, 0)", "charge": 2, "unpaired_electrons": 0, "guest's_distance_from_that_site_in_r²SCAN_Å": 0.02, "masses_amu": {"Sb": 121.8, "Ga": 69.7}, "1e20_per_cm3_as_percent_of_the_atoms": 0.11}, "series": ["Defects on Ga's site in GaN, at a charge of +2, as scatterers of heat", "Sb on Ga's site in GaN, at each charge, as a scatterer of heat", "Sb on Ga's site in different crystals, at a charge of +2, as a scatterer of heat"], "method": {"programs": "VASP 6.6.1 for the forces, phono3py 4.13 for three-phonon scattering and the Boltzmann equation, FourPhonon 1.3 for four-phonon scattering, and our own scripts for the sum over the three lowest branches, isotope scattering (by Tamura's formula), relaxations, force constants and T-matrix", "steps": ["The defect's spin and starting structure were taken from a separate search of ours in VASP, among several structures. By that search's energies in r²SCAN, set against HSE06's band edges, this is its stable charge for Fermi levels from 0 to 2.47 eV above the valence-band top, in a gap of 3.21 eV.", "It was relaxed in r²SCAN in supercells of 72 and 192 sites, and from r²SCAN's structure in HSE06 and in PBEsol in 72, each at that method's own lattice constants, in a uniform background charge. Since one k-point can distort a defect in the small supercell, r²SCAN relaxed it there with 3 symmetric ones, and the force that one alone then leaves was taken out of the other two methods' relaxations. Its distances and stretching constants are given for the large supercell in r²SCAN, and for the small one in the other two.", "In each of those, force constants were calculated for the guest and its first neighbours, and for any far-moved or spin-bearing atoms and their neighbours, by moves of ±0.02 Å, with symmetry used for equivalent atoms. In r²SCAN's small supercell that was done for the nearest 18 atoms, out to about the second neighbours, and every method takes the outer ones' part from there. HSE06 and PBEsol take the change from the small supercell to the large one from r²SCAN. Further out, to about 9 Å, the change in the force constants comes from the defect's strain and the pure crystal's third-order constants.", "Each phonon's rate of scattering is the T-matrix's, which holds to all orders for one defect in an endless crystal (after Mingo and others, 2010). It's averaged over the defect's orientations, multiplied by the concentration, and added to the phonon's other rates. A rate that is given for a frequency is a weighted mean over the phonons within about 12% of it, each scaled to it as the fourth power (or within about 20% and as the square, for the pure crystal's). So near a sharp resonance it can be far from the rate at that very frequency. Mass and bonds interfere, so their separate parts don't add up to the whole. A resonance here is a frequency at which one scattering channel's phase shift rises through an odd multiple of π/2, where that channel scatters as strongly as it can. It may be sharp or very broad, and is counted only if the shift goes on by at least 0.1π before it falls back. The shifts are found with the crystal's spectrum smoothed over about 0.2% of its highest frequency, so a resonance that needs a sharper feature of that spectrum, such as a flat band's edge, isn't counted. In 200 tests on coarser grids of frequencies and wavevectors, 96% gave the same result within 3%. In the others the lowest resonance moved by up to 60%, or was found on only one grid.", "The pure crystal was relaxed in each method, at 0 K and with no thermal expansion. HSE06's was relaxed in r²SCAN with the hybrid's change in the forces and stress added, as found in a supercell of 72 atoms.", "Its harmonic force constants come from moving each atom by ±0.02 Å, in r²SCAN in a supercell of 192 atoms. HSE06's and PBEsol's are those, plus the method's own difference from r²SCAN in 72 atoms. Each supercell has one k-point, away from Γ, and a cutoff of 420 eV. The dipoles' long-range part has VASP's Born charges in PBEsol, and the electronic permittivity in r²SCAN from our DFT code. It's multiplied by 1.05 in HSE06 and 0.91 in PBEsol, as fitted to their distant force constants.", "Its third- and fourth-order constants were fitted to the forces in small, randomly shaken supercells, in r²SCAN and in PBEsol. HSE06 has no fit of its own. It takes r²SCAN's, with the third order multiplied by 0.99, the ratio of the two methods' cubic forces in one shaken supercell.", "The conductivity is the lattice's alone, with three-phonon, four-phonon and natural isotope scattering, and is a mean over directions unless one is named. Relaxation times were summed over a mesh of 10,935 wavevectors, except in the three lowest branches, which our own script summed over 6,000 distinct ones that crowd towards Γ. There the three- and four-phonon rates are interpolated, with the three-phonon ones near Γ calculated on meshes two and four times as fine. For longer waves than were calculated, both are taken to fall as the square of the frequency. What the full solution of the Boltzmann equation adds to the relaxation times' result was taken from a mesh of 2,025 wavevectors, and the tunnelling between branches was added."], "known_error": "This method missed our pass mark against measurements at 300 K. For 11 impurities that give few free carriers, r²SCAN's added thermal resistivity is typically off by a factor of 1.6, either way, where the mark was 1.5. The worst three are off by 2.5 to 3, and the conductivity itself typically by 22%. Of 21 pairs of their samples that differ clearly, 15 are in the right order. A twelfth impurity gave no result. It's much worse for dopants that give free carriers. For five in Si, 3C-SiC and GaN, the measured added resistivity is typically four times r²SCAN's, and can be far more, probably because the carriers' own scattering is left out. So these values aren't those of a crystal with that many free carriers. The change in the force constants is cut off beyond the nearest atoms, in every method alike. Against r²SCAN's own forces for a frozen sound wave, on ten dopants, that put the bonds' part of the scattering off by about 10% in the middle of the acoustic band, and by a typical factor of 1.5 (2.7 at worst) at the lowest frequencies tested, either way. Against published calculations of 12 defects, r²SCAN's added resistivity is within 40% for nine. For three shallow dopants it's about two to four times smaller than theirs, which we haven't explained."}, "results": {"r²SCAN": {"mean_conductivity_at_300_K_without_free_carriers_W_per_m_K": {"pure": 236, "1e17 per cm³": 236, "1e18 per cm³": 234, "1e19 per cm³": 219, "1e20 per cm³": 147, "1e21 per cm³": 60.5}, "defects_per_cm3_that_lower_it_by": {"a tenth": 1.4e+19, "half": 1.9e+20}, "with_1e20_defects_per_cm3": {"fall_at_300_K_percent": 38, "added_thermal_resistivity_at_300_K_m_K_per_kW": 2.6, "conductivity_at_300_K_with_part_of_the_scattering_W_per_m_K": {"the change of mass alone": 159, "the change of the bonds alone": 178}, "other_conductivities_W_per_m_K": {"across c, at 300 K": {"pure": 234, "with_defects": 147}, "along c, at 300 K": {"pure": 241, "with_defects": 146}, "at 200 K": {"pure": 388, "with_defects": 218}, "at 400 K": {"pure": 169, "with_defects": 113}, "at 600 K": {"pure": 106, "with_defects": 78.1}, "with boundaries that limit free paths to 20 nm, at 300 K": {"pure": 21.3, "with_defects": 17.3}, "with boundaries that limit free paths to 100 nm, at 300 K": {"pure": 61.5, "with_defects": 41.2}, "with boundaries that limit free paths to 1000 nm, at 300 K": {"pure": 147, "with_defects": 85.0}}, "below_which_half_of_the_heat_is_carried_by_relaxation_times_at_300_K": {"frequency_THz": {"pure": 3.5}, "free_path_nm": {"pure": 350}}, "mean_scattering_rates_of_phonons_at_300_K_per_ns": {"1 THz": {"by_the_defects": 0.035, "by_their_mass_alone": 0.027, "by_their_bonds_alone": 0.0081, "in_the_pure_crystal": 1.3}, "1.5 THz": {"by_the_defects": 0.21, "by_their_mass_alone": 0.15, "by_their_bonds_alone": 0.051, "in_the_pure_crystal": 2.2}, "2 THz": {"by_the_defects": 0.76, "by_their_mass_alone": 0.58, "by_their_bonds_alone": 0.19, "in_the_pure_crystal": 3.9}, "3 THz": {"by_the_defects": 6.5, "by_their_mass_alone": 5.7, "by_their_bonds_alone": 1.2, "in_the_pure_crystal": 12}, "4 THz": {"by_the_defects": 53, "by_their_mass_alone": 45, "by_their_bonds_alone": 8.0, "in_the_pure_crystal": 30}, "6 THz": {"by_the_defects": 36, "by_their_mass_alone": 22, "by_their_bonds_alone": 26, "in_the_pure_crystal": 27}}}, "lowest_resonance": {"frequency_THz": 4.2}, "the_guest's_neighbours": [{"to": "3 N", "distance_Å": 1.99, "stretching_constant_eV_per_Å2": 15.3}, {"to": "1 N", "distance_Å": 2.01, "stretching_constant_eV_per_Å2": 14.3}], "Ga's_neighbours_in_the_pure_crystal": [{"to": "4 N", "distance_Å": 1.95, "stretching_constant_eV_per_Å2": 8.2}], "principal_stiffnesses_against_moving_that_atom_alone_eV_per_Å2": {"Sb": [30.2, 32.6, 32.6], "Ga in the pure crystal": [18.7, 19.2, 19.2]}}, "HSE06": {"mean_conductivity_at_300_K_without_free_carriers_W_per_m_K": {"pure": 234, "1e17 per cm³": 234, "1e18 per cm³": 233, "1e19 per cm³": 218, "1e20 per cm³": 149, "1e21 per cm³": 63.9}, "defects_per_cm3_that_lower_it_by": {"a tenth": 1.5e+19, "half": 2.2e+20}, "with_1e20_defects_per_cm3": {"fall_at_300_K_percent": 36, "added_thermal_resistivity_at_300_K_m_K_per_kW": 2.4, "conductivity_at_300_K_with_part_of_the_scattering_W_per_m_K": {"the change of mass alone": 160, "the change of the bonds alone": 179}, "other_conductivities_W_per_m_K": {"across c, at 300 K": {"pure": 235, "with_defects": 151}, "along c, at 300 K": {"pure": 234, "with_defects": 146}, "at 200 K": {"pure": 390, "with_defects": 226}, "at 400 K": {"pure": 167, "with_defects": 114}, "at 600 K": {"pure": 104, "with_defects": 78.0}, "with boundaries that limit free paths to 20 nm, at 300 K": {"pure": 21.5, "with_defects": 17.4}, "with boundaries that limit free paths to 100 nm, at 300 K": {"pure": 60.9, "with_defects": 40.9}, "with boundaries that limit free paths to 1000 nm, at 300 K": {"pure": 144, "with_defects": 84.6}}, "below_which_half_of_the_heat_is_carried_by_relaxation_times_at_300_K": {"frequency_THz": {"pure": 3.4}, "free_path_nm": {"pure": 370}}, "mean_scattering_rates_of_phonons_at_300_K_per_ns": {"1 THz": {"by_the_defects": 0.033, "by_their_mass_alone": 0.026, "by_their_bonds_alone": 0.0074, "in_the_pure_crystal": 1.2}, "1.5 THz": {"by_the_defects": 0.19, "by_their_mass_alone": 0.15, "by_their_bonds_alone": 0.047, "in_the_pure_crystal": 2.1}, "2 THz": {"by_the_defects": 0.69, "by_their_mass_alone": 0.55, "by_their_bonds_alone": 0.18, "in_the_pure_crystal": 3.9}, "3 THz": {"by_the_defects": 5.5, "by_their_mass_alone": 5.2, "by_their_bonds_alone": 1.2, "in_the_pure_crystal": 12}, "4 THz": {"by_the_defects": 46, "by_their_mass_alone": 43, "by_their_bonds_alone": 6.7, "in_the_pure_crystal": 30}, "6 THz": {"by_the_defects": 38, "by_their_mass_alone": 23, "by_their_bonds_alone": 29, "in_the_pure_crystal": 29}}}, "lowest_resonance": {"frequency_THz": 4.3}, "the_guest's_neighbours": [{"to": "3 N", "distance_Å": 1.98, "stretching_constant_eV_per_Å2": 16.5}, {"to": "1 N", "distance_Å": 1.99, "stretching_constant_eV_per_Å2": 15.4}], "Ga's_neighbours_in_the_pure_crystal": [{"to": "3 N", "distance_Å": 1.94, "stretching_constant_eV_per_Å2": 8.1}, {"to": "1 N", "distance_Å": 1.95, "stretching_constant_eV_per_Å2": 7.6}], "principal_stiffnesses_against_moving_that_atom_alone_eV_per_Å2": {"Sb": [32.1, 34.8, 34.8], "Ga in the pure crystal": [18.4, 19.4, 19.4]}}, "PBEsol": {"mean_conductivity_at_300_K_without_free_carriers_W_per_m_K": {"pure": 221, "1e17 per cm³": 221, "1e18 per cm³": 219, "1e19 per cm³": 205, "1e20 per cm³": 138, "1e21 per cm³": 57.4}, "defects_per_cm3_that_lower_it_by": {"a tenth": 1.5e+19, "half": 2e+20}, "with_1e20_defects_per_cm3": {"fall_at_300_K_percent": 37, "added_thermal_resistivity_at_300_K_m_K_per_kW": 2.7, "conductivity_at_300_K_with_part_of_the_scattering_W_per_m_K": {"the change of mass alone": 151, "the change of the bonds alone": 168}, "other_conductivities_W_per_m_K": {"across c, at 300 K": {"pure": 220, "with_defects": 139}, "along c, at 300 K": {"pure": 223, "with_defects": 137}, "at 200 K": {"pure": 367, "with_defects": 207}, "at 400 K": {"pure": 157, "with_defects": 106}, "at 600 K": {"pure": 97.0, "with_defects": 72.7}, "with boundaries that limit free paths to 20 nm, at 300 K": {"pure": 20.6, "with_defects": 16.7}, "with boundaries that limit free paths to 100 nm, at 300 K": {"pure": 58.6, "with_defects": 39.4}, "with boundaries that limit free paths to 1000 nm, at 300 K": {"pure": 138, "with_defects": 80.5}}, "below_which_half_of_the_heat_is_carried_by_relaxation_times_at_300_K": {"frequency_THz": {"pure": 3.4}, "free_path_nm": {"pure": 350}}, "mean_scattering_rates_of_phonons_at_300_K_per_ns": {"1 THz": {"by_the_defects": 0.041, "by_their_mass_alone": 0.029, "by_their_bonds_alone": 0.011, "in_the_pure_crystal": 1.3}, "1.5 THz": {"by_the_defects": 0.24, "by_their_mass_alone": 0.17, "by_their_bonds_alone": 0.065, "in_the_pure_crystal": 2.4}, "2 THz": {"by_the_defects": 0.91, "by_their_mass_alone": 0.64, "by_their_bonds_alone": 0.24, "in_the_pure_crystal": 4.1}, "3 THz": {"by_the_defects": 8.7, "by_their_mass_alone": 6.7, "by_their_bonds_alone": 1.6, "in_the_pure_crystal": 13}, "4 THz": {"by_the_defects": 59, "by_their_mass_alone": 45, "by_their_bonds_alone": 13, "in_the_pure_crystal": 33}, "6 THz": {"by_the_defects": 33, "by_their_mass_alone": 20, "by_their_bonds_alone": 25, "in_the_pure_crystal": 29}}}, "lowest_resonance": {"frequency_THz": 4.0}, "the_guest's_neighbours": [{"to": "3 N", "distance_Å": 2.0, "stretching_constant_eV_per_Å2": 15.0}, {"to": "1 N", "distance_Å": 2.01, "stretching_constant_eV_per_Å2": 14.0}], "Ga's_neighbours_in_the_pure_crystal": [{"to": "4 N", "distance_Å": 1.95, "stretching_constant_eV_per_Å2": 7.9}], "principal_stiffnesses_against_moving_that_atom_alone_eV_per_Å2": {"Sb": [28.8, 31.2, 31.2], "Ga in the pure crystal": [17.7, 18.4, 18.4]}}}, "agreement": "At 300 K, 1e20 of these defects per cm³ lower the mean conductivity by 38% in r²SCAN, 36% in HSE06 and 37% in PBEsol. So the methods agree closely on the added resistivity, whose largest value is 1.11 times the smallest. Beside that of the Ga that it replaces, the guest's mean stiffness is 67% higher in r²SCAN, 78% higher in HSE06 and 67% higher in PBEsol. In every method the changes of mass and of the bonds scatter about equally. The lowest resonance is at 4.2 THz in r²SCAN, 4.3 THz in HSE06 and 4.0 THz in PBEsol.", "structure": {"host": {"cell_in_Å": {"r²SCAN": {"a": 3.189, "c": 5.193}, "HSE06": {"a": 3.184, "c": 5.18}, "PBEsol": {"a": 3.181, "c": 5.182}}, "sites_in_r²SCAN": [["Ga", "2b", 0.3333, 0.6667, 0.0], ["N", "2b", 0.3333, 0.6667, 0.3768]], "starting_structure": "a calculated one from the Materials Project"}, "the_guest's_place_in_r²SCAN_as_fractions_of_the_cell": [0.334, 0.667, 0.997], "nearby_atoms_in_r²SCAN_in_Å_from_the_guest_with_x_along_a_and_y_in_the_plane_of_a_and_b": [["Sb", 0.0, 0.0, 0.0], ["N", -1.63, -0.94, -0.65], ["N", 1.63, -0.95, -0.65], ["N", 0.0, 1.89, -0.65], ["N", 0.0, 0.0, 2.01], ["N", 0.0, 0.0, -3.2], ["Ga", 1.62, -0.94, -2.67], ["Ga", -1.65, 2.81, 0.03], ["Ga", 0.0, 1.87, -2.67], ["Ga", 1.61, -2.84, 0.03], ["Ga", 3.26, 0.02, 0.03], ["Ga", 1.65, 2.81, 0.03], ["Ga", -3.26, 0.02, 0.03], ["Ga", -1.62, -0.94, -2.67], ["Ga", -1.61, -2.84, 0.03], ["Ga", 1.65, -0.96, 2.66], ["Ga", 0.0, 1.9, 2.66], ["Ga", -1.65, -0.96, 2.66]]}, "notes": {"on all the methods": ["These values are for this defect alone, spread at random, with no clusters or precipitates. The higher concentrations may be far more than the crystal can dissolve.", "A charged defect comes with free carriers or with other defects that balance its charge, and their own scattering is left out, as is any heat that carriers conduct. For a shallow dopant, the free carriers can scatter more than the dopant does.", "The charge's pull on the ions is included only within the supercell. In 16 tests in r²SCAN, carrying it on to 11 Å by Coulomb's law typically raised the added resistivity by about 10% (from −4 to +21%), so it's probably a little low here, unless other charges screen that pull. The rates at the lowest frequencies typically rose by half, and at most nearly threefold, while some others fell. In 56 more tests it moved the lowest resonance by over 10% in about a tenth, and at most by a factor of two.", "Spin–orbit coupling is left out.", "In r²SCAN, the added resistivity at 1e20 per cm³ changes by 1.5% without the finest mesh of wavevectors, by relaxation times, and by 3.8% if the second neighbours' own force constants come from the strain alone.", "The pure crystal's own force constants and scattering rates were calculated once beforehand, in 599 core-hours, which the runs below leave out.", "VASP prints its BRMIX warning once in a charged cell's first, rough run, since that starts from neutral atoms' density. That one is harmless."]}, "run_times": ["r²SCAN relaxation in VASP, 3 runs (72 to 192 atoms): 645 to 2,400 s each on 32 vCPUs (AMD EPYC, Intel Xeon).", "r²SCAN relaxation in VASP (72 atoms): 213 s on 16 vCPUs (AMD EPYC).", "r²SCAN force constants in VASP, 2 runs (72 atoms): 1,372 to 2,475 s each on 16 vCPUs (AMD EPYC).", "the change in the force constants, and the supercell's stability, 4 runs: 2 s each on 4 vCPUs (AMD EPYC, Intel Xeon).", "r²SCAN force constants in VASP, 3 runs (192 atoms): 2,299 to 5,463 s each on 32 vCPUs (AMD EPYC, Intel Xeon).", "the T-matrix, and the Boltzmann equation in phono3py, 3 runs: 179 to 340 s each on 16 vCPUs (Intel Xeon).", "the scattering's phase shifts, for any resonances, 3 runs: 78 to 87 s each on 16 vCPUs (AMD EPYC, Intel Xeon).", "HSE06 relaxation in VASP (72 atoms): 1,018 s on 32 vCPUs (AMD EPYC).", "HSE06 force constants in VASP, 3 runs (72 atoms): 1,397 to 1,578 s each on 32 vCPUs (AMD EPYC, Intel Xeon).", "PBEsol relaxation in VASP (72 atoms): 171 s on 16 vCPUs (Intel Xeon).", "PBEsol force constants in VASP (72 atoms): 798 s on 16 vCPUs (AMD EPYC)."]}